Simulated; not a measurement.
{"formula": "Ho2O2Se", "space_group": "P-3m1", "property": "effective masses", "method": {"name": "r²SCAN without spin–orbit coupling or phonons, as the bare bands' conductivity masses, averaged over each edge's carriers at 300 K", "program": "Our DFT code and BoltzTraP2 26.3.1", "known_error": "We have no test with 4f electrons in the core, and in our tests against HSE06 with spin–orbit coupling, r²SCAN's mean masses were 8% off for the electrons of 12 semiconductors and 13% off for the holes of nine, which were mostly too light."}, "notes": ["A carrier's mass is the harmonic mean over directions.", "The distance to the next band is the least at one k-point, among the states within 0.1 eV of the edge.", "Real 4f levels, which are left out, can lie within the gap, and then take the place of a band edge.", "The remaining notes are on the crystal's structure and ground state.", "Ho is calculated as trivalent, with its 4f electrons held in the core, so their moment and levels are left out. Its PAW file is pslibrary's, regenerated with an added f projector that was set by agreement with VASP.", "The gap in r²SCAN is usually too narrow, but the 4f levels that are left out, above all Pr's and Tb's, can really lie inside a wide gap, and make the real one narrower still."], "values": {"electron_mass_mₑ": 0.63, "electron_masses_by_direction_mₑ": {"in the ab plane": 0.58, "along c": 0.78}, "electron_density_of_states_mass_mₑ": 0.99, "effective_density_of_conduction_states_at_300_K_per_cm3": 2.5e+19, "conduction_bottom_at": "K", "distance_to_the_next_conduction_band_eV": 2.31, "hole_mass_mₑ": 0.74, "hole_masses_by_direction_mₑ": {"in the ab plane": 0.52, "along c": 4.4}, "hole_density_of_states_mass_mₑ": 2.0, "effective_density_of_valence_states_at_300_K_per_cm3": 6.9e+19, "valence_top_at": "A", "distance_to_the_next_valence_band_eV": 0.0}, "structure": {"cell": {"a": 3.8, "c": 6.754}, "sites": [["Ho", "2d", "1/3", "2/3", 0.2915], ["O", "2d", "1/3", "2/3", 0.6253], ["Se", "1a", 0, 0, 0]], "relaxed_in": "r²SCAN", "starting_structure": "a measured one from the Crystallography Open Database"}, "ground_state": {"method": "r²SCAN", "program": "our DFT code", "energy_above_hull_meV_per_atom": 0, "magnetic_order_without_4f_moments": "none"}, "notes_on_the_results": {"notes": ["Two bands meet at the valence top.", "The remaining notes are on the crystal's structure and ground state.", "An estimate puts this formula's other structure higher. It rests on a stored DFT result in VASP's r²SCAN+rVV10, shifted by a fit to the scale of our DFT code's r²SCAN. Only the shift depends on a structure that a learned potential relaxed."]}, "run_times": {"this_property": ["Our DFT code, r²SCAN single point with band energies, 5 runs (5 atoms, 144 k-points): from 5 s (bands at 84 k-points) to 9 s (bands at 181 k-points) on 4 vCPUs (AMD EPYC), summing to 37 s.", "BoltzTraP2, band interpolation and Boltzmann transport (5 atoms, 3 bands, 478 irreducible k-points): 7 s on 4 vCPUs (AMD EPYC).", "Together these used 2.9 vCPU-minutes."]}}